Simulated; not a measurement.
{"material": "amorphous SiO₂/largely crystalline HfO₂ with an oxide layer of 50% Hg and 50% Sc", "family": "dipole layers between amorphous silica and largely crystalline hafnia", "design": {"dopant": "Sc", "codopant": "Hg", "share": 50}, "added_cations_1e14_per_cm2": {"Hg": 3.63, "Sc": 3.63}, "method": "Learned potentials made this structure. NEP89 quenched the two films, and PET-MAD relaxed them, and then, with every mass set to 25 u, melted the middle of the stack at 5000 K, held it at 3200 K for 4.5 ps, cooled it to 1400 K in 9 ps and then to 100 K, and relaxed it. r²SCAN at 500 eV (PAW, Γ point, dipole correction) then relaxed it for up to 12 steps, towards 0.12 eV/Å. Atoms tagged 0 stayed where the potentials put them, and those tagged 2 moved as one body. The undoped stacks' and crystalline oxides' values were calculated beforehand in the DFT code, with the same PAW files. A threshold shift is the vacuum step of a blank, which is the same stack with a layer of HfO₂, less this stack's.", "check_against_measurements": "This method missed its check: for six elements, differences between mean shifts were 0.32 V off, where 0.25 was allowed and predicting no change gives 0.44. That supports a large change's direction, and not its size. The other quantities are unchecked. No measured shift was compared for Hg. Measured with Sc alone, in other stacks: −0.05 V for a whole film of its oxide, with fixed charge taken out (Adachi et al., ECS Transactions 11(4), 157, 2007).", "limits": "There is no silicon channel, gate metal or fixed charge, and the layer was put at the interface by hand. The potentials have no explicit long-range electrostatics. PET-MAD's energies favour large dipoles more than r²SCAN's do, so it probably exaggerates differences between layers. The slab's free faces can set its gap. The melt's height is fixed by an assumed volume for each oxide, which the added thickness mostly repeats.", "note": "This is one small glass. Its step scatters from glass to glass by 0.6 to 1.2 V, depending on the layer, so only the mean of many is a prediction. A state's shares are as the DFT code divides it among the atoms, and another division would give other shares.", "zero_of_the_shifts": "The blank only adds HfO₂ to HfO₂, which should shift nothing, yet its vacuum step lies 0.26 ± 0.05 V from that of the stack with no layer, for an unknown cause. So the zero of these shifts is unsure by about that much, and those from the blank were mostly more negative than the measured ones.", "r2SCAN": {"vacuum_step_hafnia_less_silica_eV": -0.449, "slab_gap_eV": 0.537, "highest_filled_state_shares": {"O": 0.9, "Si": 0.03, "Hf": 0.0, "Hg": 0.01, "Sc": 0.06}, "lowest_empty_state_shares": {"O": 0.47, "Si": 0.02, "Hf": 0.01, "Hg": 0.47, "Sc": 0.04}, "threshold_shift_V": -1.241, "largest_force_left_eV_per_angstrom": 32.734, "dopants": {"Hg": {"effective_coordination_number": 1.92, "oxygen_bond_angstrom": 2.13, "share_of_its_oxygens_on_Si": 0.33, "share_of_its_oxygens_on_Hf": 0.5}, "Sc": {"effective_coordination_number": 5.14, "oxygen_bond_angstrom": 2.103, "share_of_its_oxygens_on_Si": 0.31, "share_of_its_oxygens_on_Hf": 0.5}}, "Si_O_Si_bridges": 45, "oxygens_on_one_Si": 6, "O_O_bonds": 1}, "structure_from_the_learned_potentials": {"cell_angstrom": [10.5, 10.5, 29.0], "elements": "O O O O O O O O O Si O O Si Si O Si Si Si O O O O O O O Si O O O O O Si O O O O O O O O O O Si Si Si O Si O O O Si O O O Si Si O O Si Si Si O Si O Si Si O O Si O Si Si O Hf O O O O O O O Hf Hf O O O Hf Hf O Hf O O O Hf Hf O Hf O O O Hf O O O O O O Hf O O O O Hf O O Hf O Hf Hf O O O O Hf O Hf O O O O O Hf O Hf Hf O Hf Hf O Hf O Hf O O O Hg Hg O Sc O O Sc O Hg Sc O O O Sc O O Hg", "tags": "100100010010101110101101110110001101111000110010000000101110111110110000222121121221112121122211111112121211212221111122122112111222221221222122111111111111111111", "positions_angstrom": [[2.192, 1.986, 10.558], [7.977, 2.748, 6.961], [0.426, 9.484, 7.543], [2.604, 0.051, 12.309], [2.584, 2.646, 5.833], [4.185, 0.449, 6.294], [9.515, 9.741, 5.356], [1.701, 5.912, 9.992], [2.039, 4.202, 7.86], [7.746, 1.691, 8.156], [1.533, 8.028, 11.703], [6.371, 1.012, 7.7], [2.572, 0.786, 9.526], [0.568, 9.525, 5.917], [5.343, 4.377, 13.245], [5.307, 5.084, 9.744], [1.926, 6.432, 11.536], [9.56, 9.828, 8.331], [6.735, 9.976, 10.016], [1.297, 8.131, 5.419], [8.648, 6.144, 10.201], [4.151, 0.443, 9.804], [8.597, 4.931, 5.719], [7.794, 8.194, 11.643], [7.567, 2.176, 9.685], [2.434, 1.694, 12.158], [0.085, 3.268, 6.331], [7.567, 5.522, 12.465], [5.803, 6.364, 10.607], [8.351, 9.051, 7.576], [9.152, 0.88, 8.161], [5.559, 10.349, 6.952], [6.391, 2.295, 12.038], [9.705, 6.869, 12.722], [2.138, 6.81, 7.595], [1.669, 9.999, 9.96], [9.352, 9.404, 9.88], [9.06, 2.705, 11.856], [3.844, 2.329, 12.6], [9.245, 4.48, 8.303], [2.243, 1.184, 7.986], [7.773, 6.522, 7.67], [8.451, 6.655, 11.733], [4.935, 7.194, 11.704], [9.147, 3.828, 6.795], [1.614, 5.299, 5.537], [5.085, 3.237, 12.144], [8.038, 7.598, 5.334], [1.598, 0.23, 5.584], [6.657, 4.666, 8.93], [1.607, 3.85, 6.341], [4.051, 5.562, 8.853], [10.165, 6.702, 6.699], [6.602, 9.758, 5.813], [7.778, 1.984, 11.28], [1.216, 6.734, 6.26], [4.004, 4.544, 17.702], [5.633, 7.009, 13.192], [5.17, 9.678, 9.774], [2.69, 1.112, 6.416], [6.397, 5.56, 13.59], [3.523, 6.466, 11.811], [8.052, 9.578, 10.856], [4.746, 8.66, 10.986], [1.44, 9.632, 11.552], [8.066, 5.465, 8.851], [4.811, 3.866, 10.673], [8.133, 0.411, 11.803], [8.619, 6.443, 6.298], [5.19, 9.317, 8.184], [2.451, 5.576, 8.608], [8.099, 9.102, 5.964], [5.594, 3.989, 21.849], [4.124, 7.49, 23.236], [2.829, 2.243, 23.611], [4.453, 7.485, 17.998], [5.271, 9.239, 23.662], [5.994, 9.148, 16.173], [4.578, 0.437, 17.904], [8.124, 3.991, 21.659], [4.274, 5.762, 19.94], [6.711, 5.739, 22.14], [1.46, 2.243, 22.136], [1.744, 2.207, 19.979], [9.77, 0.43, 17.979], [9.508, 9.226, 19.904], [1.461, 9.241, 22.134], [3.047, 7.519, 19.53], [0.022, 2.239, 23.663], [3.176, 0.582, 19.482], [6.645, 2.208, 16.17], [2.83, 9.244, 23.609], [2.828, 5.746, 23.61], [4.124, 0.49, 23.239], [8.299, 3.964, 19.426], [4.23, 2.416, 19.379], [2.978, 4.117, 19.535], [2.593, 3.969, 14.567], [7.022, 5.245, 15.05], [1.708, 9.234, 20.051], [8.431, 0.479, 19.569], [2.874, 7.491, 21.652], [1.741, 5.87, 20.009], [5.269, 5.739, 23.662], [4.216, 9.284, 19.77], [8.079, 5.742, 23.615], [6.949, 2.202, 19.898], [5.884, 2.031, 18.096], [0.344, 3.992, 21.85], [9.431, 5.639, 19.359], [0.345, 7.492, 21.849], [0.023, 9.241, 23.662], [9.375, 7.491, 23.242], [1.192, 2.227, 13.063], [6.748, 4.093, 17.99], [5.569, 5.796, 18.429], [1.724, 7.663, 17.992], [0.444, 9.264, 18.452], [4.123, 3.989, 23.24], [8.124, 0.491, 21.657], [6.936, 7.393, 18.108], [8.081, 2.243, 23.616], [8.126, 7.49, 21.657], [7.984, 3.612, 15.913], [6.967, 5.69, 20.03], [6.712, 2.242, 22.142], [6.967, 9.195, 20.007], [9.683, 7.734, 17.87], [9.215, 3.482, 17.55], [2.874, 0.492, 21.653], [5.596, 0.492, 21.85], [9.377, 0.49, 23.24], [0.346, 0.491, 21.846], [1.459, 5.743, 22.136], [5.706, 9.146, 18.337], [5.271, 2.24, 23.666], [6.712, 9.241, 22.139], [0.437, 2.177, 18.225], [5.598, 7.49, 21.848], [9.374, 3.99, 23.243], [8.08, 9.244, 23.614], [8.387, 7.436, 19.479], [2.872, 3.992, 21.655], [0.021, 5.742, 23.664], [1.166, 2.513, 16.327], [4.359, 10.122, 15.327], [9.704, 8.578, 13.767], [1.385, 4.086, 18.291], [2.378, 4.269, 16.405], [1.262, 5.4, 12.528], [9.499, 10.404, 14.732], [0.428, 6.046, 17.922], [7.076, 0.353, 18.093], [7.737, 10.016, 15.647], [9.815, 1.449, 13.202], [9.328, 3.047, 14.584], [1.765, 0.433, 18.068], [9.494, 2.281, 19.78], [0.787, 4.292, 14.054], [0.104, 10.217, 12.216], [0.769, 5.425, 16.013], [2.419, 1.198, 15.382]]}, "structure_after_r2SCAN": {"cell_angstrom": [10.5, 10.5, 29.0], "elements": "O O O O O O O O O Si O O Si Si O Si Si Si O O O O O O O Si O O O O O Si O O O O O O O O O O Si Si Si O Si O O O Si O O O Si Si O O Si Si Si O Si O Si Si O O Si O Si Si O Hf O O O O O O O Hf Hf O O O Hf Hf O Hf O O O Hf Hf O Hf O O O Hf O O O O O O Hf O O O O Hf O O Hf O Hf Hf O O O O Hf O Hf O O O O O Hf O Hf Hf O Hf Hf O Hf O Hf O O O Hg Hg O Sc O O Sc O Hg Sc O O O Sc O O Hg", "tags": "100100010010101110101101110110001101111000110010000000101110111110110000222121121221112121122211111112121211212221111122122112111222221221222122111111111111111111", "positions_angstrom": [[2.35, 2.098, 10.502], [7.977, 2.748, 6.961], [0.426, 9.484, 7.543], [2.729, 0.21, 12.242], [2.584, 2.646, 5.833], [4.185, 0.449, 6.294], [9.515, 9.741, 5.356], [1.725, 5.873, 10.087], [2.039, 4.202, 7.86], [7.746, 1.691, 8.156], [1.824, 8.129, 11.735], [6.371, 1.012, 7.7], [2.706, 0.866, 9.499], [0.568, 9.525, 5.917], [5.507, 4.537, 13.234], [5.331, 5.136, 9.737], [2.112, 6.546, 11.544], [9.56, 9.828, 8.331], [6.833, 9.899, 10.026], [1.297, 8.131, 5.419], [8.686, 6.156, 10.147], [4.306, 0.58, 9.752], [8.597, 4.931, 5.719], [8.085, 8.239, 11.77], [7.502, 2.156, 9.679], [2.514, 1.847, 12.123], [0.085, 3.268, 6.331], [7.76, 5.716, 12.546], [5.919, 6.459, 10.517], [8.351, 9.051, 7.576], [9.152, 0.88, 8.161], [5.559, 10.349, 6.952], [6.438, 2.36, 12.076], [10.173, 6.727, 12.286], [2.138, 6.81, 7.595], [1.871, 10.035, 9.925], [9.429, 9.408, 9.88], [9.13, 2.695, 11.716], [3.86, 2.536, 12.716], [9.245, 4.48, 8.303], [2.243, 1.184, 7.986], [7.773, 6.522, 7.67], [8.669, 6.693, 11.652], [5.048, 7.311, 11.588], [9.147, 3.828, 6.795], [1.614, 5.299, 5.537], [5.164, 3.346, 12.196], [8.038, 7.598, 5.334], [1.598, 0.23, 5.584], [6.657, 4.666, 8.93], [1.607, 3.85, 6.341], [4.051, 5.562, 8.853], [10.165, 6.702, 6.699], [6.602, 9.758, 5.813], [7.785, 2.022, 11.255], [1.216, 6.734, 6.26], [4.162, 4.856, 17.01], [5.701, 7.198, 13.086], [5.252, 9.76, 9.74], [2.69, 1.112, 6.416], [6.473, 5.803, 13.541], [3.698, 6.473, 11.643], [8.164, 9.6, 10.881], [4.766, 8.767, 10.943], [1.616, 9.732, 11.508], [8.066, 5.465, 8.851], [4.873, 3.958, 10.728], [8.171, 0.449, 11.81], [8.619, 6.443, 6.298], [5.19, 9.317, 8.184], [2.451, 5.576, 8.608], [8.099, 9.102, 5.964], [5.774, 4.289, 21.279], [4.304, 7.79, 22.666], [3.008, 2.543, 23.041], [4.59, 7.783, 17.389], [5.451, 9.539, 23.092], [6.028, 9.371, 15.639], [4.676, 0.684, 17.373], [8.303, 4.291, 21.089], [4.462, 6.037, 19.302], [6.89, 6.039, 21.57], [1.64, 2.542, 21.566], [1.906, 2.536, 19.389], [9.944, 0.78, 17.418], [9.679, 9.526, 19.324], [1.641, 9.541, 21.564], [3.209, 7.809, 18.953], [0.202, 2.539, 23.093], [3.318, 0.845, 18.952], [6.552, 2.527, 15.674], [3.009, 9.544, 23.039], [3.007, 6.045, 23.04], [4.304, 0.789, 22.669], [8.458, 4.246, 18.956], [4.388, 2.706, 18.848], [3.191, 4.409, 18.972], [2.443, 5.104, 13.532], [7.027, 5.634, 15.032], [1.884, 9.57, 19.439], [8.596, 0.778, 19.012], [3.054, 7.791, 21.082], [1.913, 6.144, 19.403], [5.449, 6.039, 23.092], [4.39, 9.551, 19.232], [8.258, 6.042, 23.045], [7.159, 2.469, 19.352], [5.98, 2.258, 17.606], [0.524, 4.292, 21.28], [9.62, 5.92, 18.842], [0.525, 7.792, 21.279], [0.202, 9.541, 23.092], [9.555, 7.791, 22.672], [1.168, 2.324, 12.893], [6.908, 4.322, 17.516], [5.763, 6.117, 17.805], [1.874, 7.961, 17.407], [0.567, 9.553, 17.874], [4.303, 4.288, 22.67], [8.304, 0.791, 21.087], [7.098, 7.706, 17.544], [8.26, 2.543, 23.046], [8.305, 7.79, 21.087], [7.928, 3.852, 15.635], [7.144, 6.008, 19.441], [6.891, 2.541, 21.572], [7.159, 9.494, 19.437], [9.828, 8.001, 17.31], [9.366, 3.732, 17.052], [3.054, 0.791, 21.083], [5.776, 0.791, 21.279], [9.556, 0.79, 22.67], [0.525, 0.791, 21.275], [1.639, 6.042, 21.566], [5.858, 9.441, 17.806], [5.45, 2.54, 23.096], [6.892, 9.54, 21.569], [0.595, 2.524, 17.724], [5.778, 7.79, 21.278], [9.554, 4.29, 22.673], [8.26, 9.543, 23.044], [8.527, 7.733, 18.935], [3.051, 4.291, 21.085], [0.201, 6.041, 23.094], [1.602, 2.915, 15.525], [4.118, 9.733, 15.008], [10.223, 8.32, 13.683], [1.657, 4.366, 17.605], [2.568, 4.667, 15.788], [1.706, 5.663, 12.993], [9.839, 10.157, 14.629], [0.58, 6.332, 17.477], [7.222, 0.63, 17.532], [7.875, 9.862, 15.114], [9.863, 1.358, 13.028], [9.253, 3.003, 14.356], [1.893, 0.803, 17.497], [9.732, 2.586, 19.252], [0.453, 4.074, 14.212], [0.211, 10.207, 12.086], [0.709, 5.565, 15.553], [2.049, 0.752, 15.162]]}, "run_times": ["melt and quench of 2 cells with the learned potential PET-MAD, 64 runs (162 atoms): 2,800 to 8,957 s each on 4 vCPUs (AMD EPYC, Intel Xeon).", "r²SCAN relaxation, 122 runs (162 atoms): 133 to 1,452 s each on 16 vCPUs (AMD EPYC, Intel Xeon).", "HSE06 single point, 2 runs (162 atoms): 422 to 810 s each on 16 vCPUs (AMD EPYC, Intel Xeon)."]}